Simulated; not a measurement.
{"formula": "MgCdTe2", "space_group": "Pm", "property": "electronic permittivity and Born charges", "method": {"name": "HSE06 perturbation theory, with the ions held, on the structure from r²SCAN+rVV10", "program": "dft", "known_error": "In our tests of HSE06 on 19 crystals without moments, the electronic permittivity was typically 2% from the measured one, and at worst 35% too low."}, "notes": ["Those differ slightly, which adds to the error of any difference between the runs, and can by itself fail a check.", "The indices and the reflectance, at normal incidence, hold well below the gap and above the vibrations, and the polarisability is by Clausius and Mossotti's relation. A single permittivity is a mean over directions, and the single index and the reflectance follow from the mean electronic permittivity. The principal indices are listed lowest first, and the birefringence is their spread.", "Tensors have x along a and y in the plane of a and b, and a Born tensor is that of the atom at its site's listed position, with a row for each direction of the field. An element's sites are numbered in the structure's order.", "The structure's stability wasn't tested in HSE06.", "The values leave out spin–orbit coupling.", "The remaining notes are on the crystal's structure and ground state.", "The gap in r²SCAN+rVV10 is typically 20 to 30% too narrow, by our tests.", "With spin–orbit coupling a gap in r²SCAN+rVV10 is usually too narrow, so it needn't be nearer the real one than the gap without."], "caution": "Some of these results are doubtful; see the notes after them.", "structure": {"cell": {"a": 7.862, "b": 4.66, "c": 7.87, "beta": 108.48}, "sites": [["Mg", "1a", 0, 0, 0], ["Mg", "1b", 0.2502, 0.5, 0.2663], ["Cd", "1a", 0.5095, 0, 0.5082], ["Cd", "1b", 0.5025, 0.5, 0.003], ["Te", "1a", 0.1188, 0, 0.3823], ["Te", "1a", 0.6288, 0, 0.8831], ["Te", "1b", 0.1217, 0.5, 0.8805], ["Te", "1b", 0.6395, 0.5, 0.3842]], "relaxed_in": "r²SCAN+rVV10", "starting_structure": "a calculated one from the Alexandria database"}, "values": {"electronic_permittivity": 5.76, "refractive_index": 2.4, "principal_refractive_indices": [2.335, 2.394, 2.47], "birefringence": 0.134, "reflectance_below_the_gap": 0.17, "electronic_polarisability_Å3_per_formula_unit": 20.0, "electronic_permittivity_tensor": [[5.46, 0, -0.04], [0, 6.1, 0], [-0.04, 0, 5.73]], "born_charges_e": [{"site": "Mg1", "mean": 1.81, "tensor": [[2.06, 0, 0.45], [0, 1.97, 0], [0.43, 0, 1.41]]}, {"site": "Mg2", "mean": 1.49, "tensor": [[1.13, 0, 0.05], [0, 2.05, 0], [0.08, 0, 1.29]]}, {"site": "Cd1", "mean": 1.99, "tensor": [[1.35, 0, 0.07], [0, 2.26, 0], [0.09, 0, 2.37]]}, {"site": "Cd2", "mean": 2.0, "tensor": [[1.94, 0, -0.38], [0, 2.21, 0], [-0.39, 0, 1.86]]}, {"site": "Te1", "mean": -1.66, "tensor": [[-1.39, 0, -0.46], [0, -2.03, 0], [-0.35, 0, -1.56]]}, {"site": "Te2", "mean": -2.06, "tensor": [[-1.91, 0, 0.06], [0, -2.2, 0], [0.06, 0, -2.08]]}, {"site": "Te3", "mean": -1.73, "tensor": [[-1.91, 0, -0.04], [0, -1.99, 0], [-0.1, 0, -1.28]]}, {"site": "Te4", "mean": -1.85, "tensor": [[-1.26, 0, 0.24], [0, -2.27, 0], [0.18, 0, -2.01]]}]}, "ground_state": {"method": "r²SCAN+rVV10", "program": "dft", "energy_above_hull_meV_per_atom": 71, "magnetic_order": "none"}, "notes_on_the_results": {"notes": ["The field's k-mesh was a little too coarse. So HSE06's response is corrected by two thirds of the change that r²SCAN shows from that mesh to a converged one, since HSE06's electronic permittivity changed by about that share in our tests. Uncorrected, the mean electronic permittivity is 5.68.", "The remaining notes are on the crystal's structure and ground state.", "Another structure of this formula, one from the Materials Project in space group R3m, lies 68 meV per atom below the crystal."]}, "run_times": {"this_property": ["HSE06 single point (8 atoms, 16 k-points): 16 s on 16 vCPUs (AMD EPYC).", "HSE06 DFPT permittivity and Born charges with their ground state (8 atoms, 16 k-points): 8.7 min on 16 vCPUs (AMD EPYC).", "HSE06 DFPT permittivity and Born charges with their ground state (8 atoms, 54 k-points): 21 min on 32 vCPUs (AMD EPYC).", "r²SCAN DFPT permittivity and Born charges with their ground state (8 atoms, 16 k-points): 2.2 min on 4 vCPUs (AMD EPYC).", "r²SCAN DFPT permittivity and Born charges with their ground state (8 atoms, 54 k-points): 1.9 min on 16 vCPUs (AMD EPYC).", "r²SCAN DFPT permittivity and Born charges with their ground state (8 atoms, 54 k-points, 128-point k-mesh for the density and further k-points of its own for the field's response): 2.1 min on 16 vCPUs (AMD EPYC).", "Together these used 15 vCPU-hours."]}}